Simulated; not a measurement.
{"formula": "PtBi4", "space_group": "I4_1/a", "property": "optical response and colour of a metal", "method": {"name": "r²SCAN+rVV10", "program": "dft", "known_error": "In our tests on 21 metals, its reflectance near 633 nm missed the measured one by 4 percentage points in the median, but by 19 to 28 in copper, TiN and AuAl₂, and in an earlier test by 38 in VN."}, "notes": ["The spectrum is that of independent particles, without local fields or spin–orbit coupling. The free electrons' damping isn't calculated, but taken as 0.1 eV. The transitions between bands are smeared by 0.1 eV, and their lifetimes, which would smooth peaks and dips, are left out.", "A reflectance is a flat surface's at normal incidence, and the colour is that of its mirror reflection in daylight. They and ε are means over polarisations. The film is free-standing and has that mean ε, and the sunlight is AM1.5G. The sphere is far smaller than the wavelength, and a value for a range is a mean over photon energy.", "The lowest plasmon is taken as the first energy at which ε₁ rises through zero with an ε₂ under 2, or under 5 if that zero is sharp. The strongest peak of energy loss can lie far higher. Over 8 eV ε₁ often grazes zero, so the plasmon can be many eV wide, and another zero could have counted. Its energy hasn't been tested against measurement."], "values": {"unscreened_plasma_energy_of_free_electrons_eV": 3.72, "polarisation_of_plasmon_and_onset": "none, as they are those of the mean ε", "lowest_plasmon_eV": 14.88, "interband_onset_eV": null, "reflectance_percent": {"450 nm": 62, "550 nm": 60, "633 nm": 63, "650 nm": 64}, "permittivity_at_633_nm": {"ε1": -8.1, "ε2": 25}, "interband_ε2": {"0.5 eV": 131, "0.75 eV": 80, "1 eV": 55, "1.25 eV": 44, "1.5 eV": 34, "2 eV": 24, "3 eV": 16, "5 eV": 6.5}, "plasmonic_quality_−ε1/ε2_at_633_nm": 0.33, "colour_CIELAB": {"L*": 82, "a*": 1, "b*": -1, "C*": 2}, "sunlight_absorbed_by_an_opaque_piece_percent": 33, "daylight_through_a_10_nm_film_percent": 18, "width_of_hyperbolic_range_eV": 0.0, "absorption_of_a_small_sphere_in_water_um2_per_um3": {"400 to 700 nm": 12, "700 to 1350 nm": 3.7}, "mean_interband_ε2_from_800_to_2500_nm": 63}, "structure": {"origin_choice": 2, "cell": {"a": 6.554, "c": 13.37}, "sites": [["Pt", "4a", 0, 0.25, 0.125], ["Bi", "16f", 0.1895, -0.0005, 0.2794]], "relaxed_in": "r²SCAN+rVV10", "starting_structure": "a calculated one from the Alexandria database"}, "ground_state": {"method": "r²SCAN+rVV10", "program": "dft", "energy_above_hull_meV_per_atom": 116, "magnetic_order": "none"}, "notes_on_the_results": {"notes": ["With the transitions between bands, the lowest plasmon lies at 14.88 eV, where the mean ε₁ rises through zero and ε₂, with the free electrons' part, is 0.80.", "The mean ε₂ of the transitions between bands is already over 1 at 0.3 eV, the lowest energy that is looked at, so no onset is given. A clear window, in which it stays under 1 just above the plasmon, is looked for only where the plasmon lies under 5 eV.", "At 633 nm, depending on the polarisation, it reflects 60% across c and 68% along c, a contrast of 8 points.", "The absorption of a small sphere of it in water has no strong, clear peak between 0.5 and 5 eV, but rises to 68 μm² per μm³ by 5 eV. The sphere's plasmon needs ε₁ near −3.5 and a small ε₂.", "The remaining notes are on the crystal's structure and ground state.", "Spin–orbit coupling takes the ground state's density of states at the Fermi level from 0.46 to 0.32 per eV per atom."]}, "run_times": {"this_property": ["r²SCAN+rVV10 single point with independent-particle optics (10 atoms, 200 k-points, 100-point k-mesh for the optics, 168 bands, k·p interpolation between the k-points): 3.6 min on 4 vCPUs (Intel Xeon)."]}}